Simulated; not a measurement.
{"material": "amorphous Fe₅₀Co₃₁B₁₃C₆", "nominal_atomic_percent": {"B": 13.0, "C": 6.0, "Co": 31.0, "Fe": 50.0}, "how_its_cells_were_made": "The learned potential PET-OMat-S 1.0 cooled 4 melts of about 100 atoms (starting temperature 2500 to 3000 K) at 69 to 83 K/ps, with its pressure corrected to DFT's, to 45% of their starting temperature, and then to 300 K in a few ps. VASP, in r²SCAN at one k-point, with collinear spin from a ferromagnetic start, then relaxed each glass's atoms and volume at 0 K. So fast a quench leaves more disorder than a real glass has, and the composition may really crystallise or unmix.", "cell": "Number 2 of 4. One cell's values scatter about the glass's.", "atoms_in_the_cell": {"B": 13, "C": 6, "Co": 31, "Fe": 50}, "structure": {"method": "A learned potential's quench, relaxed in r²SCAN by VASP.", "cubic_cell_side_angstrom": 10.119, "positions_angstrom": {"B": [[1.83, 7.13, 8.0], [1.24, 4.8, 0.23], [5.12, 7.09, 7.23], [2.88, 1.07, 3.01], [6.64, 5.99, 3.53], [8.63, 9.41, 6.76], [2.86, 4.06, 0.25], [1.59, 0.68, 8.59], [0.97, 4.64, 3.22], [6.47, 5.93, 7.24], [4.1, 4.05, 3.64], [7.42, 8.46, 0.29], [9.35, 2.17, 0.03]], "C": [[0.13, 1.75, 5.08], [3.59, 6.92, 4.52], [5.93, 3.24, 8.49], [8.55, 4.91, 1.39], [9.27, 2.4, 7.48], [1.03, 7.85, 1.47]], "Co": [[0.64, 3.61, 4.93], [2.34, 9.46, 7.02], [0.09, 6.13, 4.23], [8.18, 6.48, 0.3], [8.62, 1.22, 6.2], [6.67, 9.92, 5.96], [2.38, 5.22, 8.66], [7.86, 3.01, 1.11], [9.05, 7.86, 5.32], [0.85, 1.83, 6.95], [2.15, 6.75, 0.4], [8.05, 0.44, 0.14], [4.31, 0.64, 5.83], [6.49, 4.0, 6.76], [4.49, 2.05, 3.75], [8.62, 8.33, 8.79], [4.59, 5.89, 3.0], [8.27, 9.9, 4.04], [2.56, 4.92, 1.98], [5.33, 5.97, 5.41], [6.22, 4.05, 4.05], [2.34, 1.69, 5.18], [3.12, 1.66, 7.54], [9.42, 4.31, 9.93], [4.97, 9.24, 7.75], [0.7, 0.82, 0.43], [5.66, 9.46, 10.06], [4.05, 8.04, 0.88], [2.36, 3.04, 3.25], [8.74, 2.29, 3.93], [9.06, 0.99, 2.04]], "Fe": [[2.23, 7.1, 2.89], [4.71, 3.45, 1.66], [0.19, 8.2, 7.29], [5.57, 0.01, 3.98], [1.66, 7.71, 5.26], [3.49, 0.32, 9.51], [0.33, 3.17, 1.75], [4.55, 0.42, 1.81], [6.58, 2.01, 5.18], [0.19, 6.47, 9.19], [2.68, 9.6, 4.25], [7.1, 7.85, 6.82], [8.68, 4.55, 3.33], [4.34, 3.34, 5.73], [4.37, 8.3, 3.14], [9.5, 8.66, 0.91], [6.64, 4.98, 1.71], [5.57, 1.69, 7.48], [7.77, 5.84, 5.31], [0.04, 4.04, 7.82], [6.68, 1.8, 2.63], [8.35, 7.12, 2.87], [6.77, 4.71, 9.39], [0.24, 8.66, 3.25], [6.64, 7.94, 4.29], [2.31, 3.84, 6.79], [4.08, 3.09, 9.13], [4.45, 5.62, 0.35], [8.49, 5.88, 7.75], [0.65, 5.88, 6.52], [2.58, 5.22, 4.57], [2.22, 9.48, 1.73], [3.7, 7.55, 8.72], [1.48, 2.76, 9.31], [7.81, 2.51, 8.64], [4.69, 5.12, 7.97], [0.36, 9.91, 5.5], [6.19, 7.29, 1.63], [5.91, 1.77, 0.06], [0.82, 1.08, 3.28], [3.2, 6.39, 6.57], [6.21, 7.19, 9.11], [8.64, 3.71, 5.96], [0.15, 5.99, 1.71], [7.13, 10.09, 8.22], [9.65, 0.46, 8.37], [2.78, 2.0, 1.14], [6.97, 9.53, 2.09], [1.44, 8.82, 9.44], [4.46, 8.37, 5.62]]}}, "density": {"method": "The volume that VASP's r²SCAN gave after the learned potential's quench.", "known_error": "Against 31 measured amorphous metals it was 3% high on average, and its root-mean-square error in a change was 9%.", "g_per_cm3": 7.74}}